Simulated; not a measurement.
{"film": "amorphous In–La oxide (In:La = 5:1)", "defect": "one added H", "series": "Added H atoms in amorphous In–La oxide (In:La = 5:1), from site to site", "method": "Plane-wave PAW DFT in our DFT code, at the one k-point (¼, ¼, ¼) and at the film's own fixed lattice. r²SCAN found the structures, with the middle of a smooth cutoff at 330 eV in the searches and then at 540 eV. HSE06, DD-PBE0 and HISS are single points at those structures, at 510 eV. DD-PBE0 has 1/ε∞ = 0.245 of exact exchange, by the film's calculated ε∞, and HISS is a double range-separated hybrid. An even number of electrons was relaxed without spin, and then tested for a lower magnetic state in r²SCAN, but in the hybrids only at saddles with a narrow gap. \"HSE06, relaxed\" is no single point, but has each structure converged again in HSE06. At each charge DFT relaxed starting structures about the site, and for a full shell that stayed there a learned potential proposed more. The lowest form at the site was taken, which needn't be the lowest in the cell. Where hops were searched, it then settled, step by step, into any lower minimum that it reaches with its electrons kept, either over less than 0.2 eV or, if that minimum is no hop away, by a way no higher than its lowest hop. Values are for the settled form unless they say otherwise. H was searched throughout one sphere, of radius 3.5 Å about an O, so its forms lie at different places. At +1 it's a hydroxyl. At −1 it was searched as H⁻ on metal, and separately as a hydroxyl beside two electrons that metals trap within 4.2 Å of the H, and a level takes the lower of those in each method unless it says otherwise. That second search mostly began by drawing two metals together as the O between them made way, or by making room for a lone pair on any Sn, Sb or Ge. It had no learned potential, hops or settling, so how fast its form arises is unknown, and charge 0 wasn't started from it. A formation energy has the Fermi level at the conduction edge, counts O from ½O₂ and H from ½H₂ at rest, and has Kumagai and Oba's correction for a charge's images. A level (q/q′) is the Fermi level at which those charges tie. Levels are counted from the same method's conduction edge in the perfect cell, with its atoms at rest, so a negative one is in the gap and a positive one in the band. That edge is at Γ, from a 2×2×2 mesh. Electrons that spread over more than a quarter of the atoms are the band's, and give no value. Atoms' shares and charges, lengths and harmonic wavenumbers are r²SCAN's. A free energy adds the ideal gas and three modes for each atom that comes or goes, and no other change in the film's vibrations or edges. To see whether the glass itself had relaxed, each full shell's form was undone, with any missing O put back in the best of up to 25 holes. A form one hop away wasn't, and may include such a gain. It's the end of one of the lowest few hops, and others may end lower. A metal counts as bonded to O and to H within 2.65 and 2.45 Å for In and 3.2 and 2.9 Å for La. A bond to O is broken or made if it passes that by 0.15 Å on both sides. Coordinates are in Å from the O, the vacant site, the H or the middle of two H.", "film's_making": "The film is modelled by 6 cubic and periodic cells of 150 atoms, with no surface and no hydrogen of their own. They're fully oxidised (In at +3, La at +3), so no cation dopes them, and they have no carriers. A learned potential cooled each from a melt, at 30 K/ps from 1,900 to 700 K, at no pressure. Its cations began mixed at random, and cells so small can't show whether they would separate. r²SCAN relaxed the cells to zero pressure, though a cube keeps a shear stress, mostly of 1 to 2 GPa, and aged them: it put a vacancy (neutral, and +2) or a proton at each O, or a hydride beside each metal atom, relaxed, undid that and relaxed again, and kept forms that were over 0.04 eV lower with no O–O or metal–metal bond. A wider search can still find lower ones. A sputtered or ALD film isn't made so, and its structure may differ.", "known_errors": "A random sample of defects was repeated, across some tens of amorphous oxides of In or Sn with various other cations. At the same structures, 34 r²SCAN levels differed in VASP by 0.03 eV, and 70 formation energies by 0.05 (root mean squares; 2 and 4% of the gap). From each method's conduction edge, 136 levels lay on average 0.53 eV higher in r²SCAN than in the RPA with G₀W₀'s edge, and 0.38 higher in HSE06 (20 and 14% of G₀W₀'s gap). DD-PBE0's and HISS's differed from the RPA's by 2 and 4% of it (root mean squares), though their gaps are 19 and 23% wider. None of those was a one-electron level, or that of a hydroxyl's own search. At 16 sites in ten oxides with other cations than In, Ga and Zn, about 50% more starts were added to r²SCAN's search for a hydroxyl at −1. Fourteen kept their energy within 0.05 eV. One came out 0.09 eV higher, and one 0.74 lower, which lowers its level by about a third of r²SCAN's gap. The following tests are of the same methods in amorphous In–Ga–Zn oxides. At 34 sites r²SCAN's search was repeated with twice the effort and another seed. Of their 60 forms, 49 kept their energy within 0.05 eV. Seven came out lower, by up to 0.4 eV (about 30% of r²SCAN's gap), and four higher, by up to 0.75. Forms in five compositions were relaxed again in cells eight times as large, in r²SCAN at the lower cutoff and with no new search. Some bare vacancies then gave their electrons to the band, and fell by 0.4 to 1.5 eV (30% of r²SCAN's gap or more), so the small cell can hold forms that a film wouldn't. They were all three neutral ones whose filled level lay within 0.3 eV of the conduction edge, three of 13 from there to 0.7, and seven of nine at +1 within 0.6, but none of 13 deeper forms. With electrons kept at the defect, 39 levels moved by 0.05 eV (root mean square; 4% of that gap), and 81 formation energies by 0.06, but 20 others, in which more than five atoms move over 0.5 Å, by 0.18 (15%). Those tests were made before the hydroxyl was searched at −1. With about twice the starts its energy stayed within 0.05 eV at 17 of 24 sites, fell at six, by up to 0.3 eV (about 25% of r²SCAN's gap), and rose at one, by 0.4. A site then also starts from the whole cell's other minima, which lowered about one in eight, by a median of 0.3 eV and up to 1.2. Others may be missed by as much. In cells eight times as large, 20 forms with two electrons trapped beside one H were relaxed again too. Five of the nine whose filled level lay over r²SCAN's conduction edge or within 0.3 eV of it gave them to the band, but none of 11 deeper ones. With their electrons kept, their levels moved by 0.05 eV (root mean square; 3% of r²SCAN's gap). With the hydroxyl, 13 r²SCAN levels differed in VASP by 0.02 eV (2% of the gap), and 11 lay on average 0.57 eV over the RPA's, HSE06's 0.36 over, DD-PBE0's 0.04 under and HISS's 0.06 over (19, 12, 1 and 2% of G₀W₀'s gap). The correction for images puts its whole charge at the H, which by a model of two point charges lowers its level by about 0.02 eV.", "lab_check": "Nothing that this method gives for defects in this film has been checked against measurements. Against six measured amorphous oxides with Sn or Mg, HSE06's gaps were on average 31% too narrow, and HISS's and DD-PBE0's 12 and 15% off (root mean squares). What follows is of the same method in oxides of In, Ga and Zn alone. We found no measured thermodynamic level or formation energy of this defect in an amorphous film, so those and their trends with composition are unchecked. r²SCAN and HSE06 make H a shallow donor in crystalline ZnO, In₂O₃ and β-Ga₂O₃, as H or muonium is observed to be, while DD-PBE0 and HISS put its (+1/−1) level 0.3 eV under β-Ga₂O₃'s conduction edge. In dense amorphous InGaZnO₄ each method makes the lowest H⁺ stabler than the lowest H⁻ up to the conduction edge, in all eight cells, and in HSE06 no neutral atom was stable at any of 58 sites, as measured carriers and muons imply. A hydroxyl beside two trapped electrons, which was searched after that check, is stabler than the cell's lowest H⁺ at the edge in one of them in DD-PBE0 and HISS, and in none in r²SCAN or HSE06. With no bar set, H⁻'s filled level there (at the 50 or so sites where it stood out from the valence band) was on average 27% shallower in HSE06 than a measured state that grows with H but may be OH's, and 3 to 6% deeper in HISS and DD-PBE0. Five of hydrogen's harmonic wavenumbers in crystalline ZnO and In₂O₃ were 5.3% from measured ones in r²SCAN (root mean square, with the stretches' anharmonicity taken out), which just misses our bar of 5%. HSE06's gap of amorphous InGaZnO₄ is 21% under measured ones, and DD-PBE0's and HISS's are 8 to 9% over.", "cell": {"atoms": "In50 La10 O90", "side_Å": 12.82, "film's_density_g/cm³": 6.82}, "site": "cell 4, site 93, an O that was chosen at random, apart from its cell's others", "cell's_gap_eV": {"r²SCAN": 1.71, "HSE06": 2.6, "DD-PBE0": 3.26, "HISS": 3.45, "HSE06, relaxed": 2.65}, "calculated_static_permittivity_in_the_correction": 17.0, "charges": [{"charge": "+1", "starting_structures": "52, of which 7 went to another place or bonding", "hydrogen_is": "a hydroxyl", "hydrogen": [{"nearest_O_Å": 0.976, "next_O_Å": 2.05, "between_those_O_Å": 2.86, "nearest_O's_metals": "In at 2.14 Å (6 O), In at 2.29 Å (6 O), In at 2.43 Å (6 O)", "Bader_charge_e": 0.58}], "from_the_chosen_site_Å": 2.15, "film's_change": {"furthest_move": "O by 0.96 Å", "move_over_0.5_Å": "3 O", "bonds_broken": "3 In–O", "bonds_made": "2 In–O"}, "atoms_within_3.5_Å_xyz": "H 0.00 0.00 0.00; O -0.28 -0.74 0.57; O -0.61 1.89 -0.50; O 1.01 -0.74 -1.92; In -2.27 0.66 0.33; O 2.07 0.88 1.04; In 1.03 -0.50 2.24; In 0.91 -2.43 -0.40; O -2.38 -0.59 -1.34; In 2.73 0.08 -0.78; In 0.35 1.61 -2.40; In 1.31 2.76 0.43; In -1.03 -1.55 -2.72; O -2.12 0.91 2.36; O 2.18 2.05 -1.50; O -1.18 -2.97 -1.01; O 2.87 -1.78 0.04", "H's_wavenumbers_cm⁻¹": [3539, 1012, 758], "formation_energy_eV": {"r²SCAN": -0.5, "HSE06": -0.43, "DD-PBE0": -0.13, "HISS": -0.19, "HSE06, relaxed": -0.39}, "of_which_the_images'_correction_in_r²SCAN_eV": 0.07, "a_lower_form_one_hop_away": {"hop": "the proton moves to another O", "barrier_in_r²SCAN_eV": 0.3, "formation_energy_eV": {"r²SCAN": -0.66, "HSE06": -0.54, "DD-PBE0": -0.24, "HISS": -0.22, "HSE06, relaxed": -0.5}}, "to_add_for_a_free_energy_eV": {"for its H, against 0.05 bar of H₂": {"100 °C": 0.45}}}, {"charge": "0", "searched_without": "any start from the hydroxyl beside trapped electrons, which with one electron may be a form too, and the lowest", "starting_structures": "2, of which 2 gave electrons to the conduction band", "no_form": "r²SCAN found none here, and the hybrids weren't tried."}, {"charge": "−1", "searched_as": "H⁻ on metal", "starting_structures": "45, of which 7 went to another place or bonding and 11 gave electrons to the conduction band", "hydrogen_is": "H on metal", "hydrogen": [{"nearest_O_Å": 2.407, "its_metals": "In at 1.84 Å (5 O), In at 2.13 Å (5 O), In at 2.34 Å (5 O)", "Bader_charge_e": -0.47}], "from_the_chosen_site_Å": 2.67, "film's_change": {"furthest_move": "O by 1.90 Å", "move_over_0.5_Å": "3 O and 3 In", "bonds_broken": "6 In–O", "bonds_made": "4 In–O and 1 La–O"}, "atoms_within_3.5_Å_xyz": "H 0.00 0.00 0.00; In -0.72 -0.87 -1.45; In -0.86 1.92 0.32; In -0.41 -1.00 2.07; O 1.68 -0.50 1.66; O -1.22 -2.14 0.47; O 1.34 2.14 0.07; O -1.97 1.04 -1.25; O -0.56 1.16 2.29; O 0.52 0.64 -2.58; In 2.38 -1.68 0.05; O 0.88 -2.57 -1.17; In 1.62 1.72 2.10; In 2.35 1.56 -1.69; O 3.29 -0.20 -1.06", "H's_wavenumbers_cm⁻¹": [1468, 980, 693], "highest_filled_Kohn–Sham_level_with_over_8%_on_H,_where_near_or_over_the_valence_edge_eV": {"r²SCAN": -1.37, "HSE06": -2.11, "DD-PBE0": -2.76, "HISS": -2.85, "HSE06, relaxed": -2.22}, "formation_energy_eV": {"r²SCAN": 1.37, "HSE06": 1.27, "DD-PBE0": 0.98, "HISS": 1.02, "HSE06, relaxed": 1.22}, "of_which_the_images'_correction_in_r²SCAN_eV": 0.04, "a_lower_form_one_hop_away": {"hop": "from H on metal to a hydroxyl", "barrier_in_r²SCAN_eV": 0.63, "formation_energy_eV": {"r²SCAN": 0.96, "HSE06": 0.78, "DD-PBE0": 0.51, "HISS": 0.73, "HSE06, relaxed": 0.69}}}, {"charge": "−1", "searched_as": "a hydroxyl beside two trapped electrons", "starting_structures": "95, of which 47 gave electrons to the conduction band, 13 went to another place or bonding and 6 trapped their charge elsewhere in the film", "hydrogen_is": "a hydroxyl", "hydrogen": [{"nearest_O_Å": 0.985, "next_O_Å": 1.78, "between_those_O_Å": 2.63, "nearest_O's_metals": "In at 2.09 Å (5 O), In at 2.19 Å (6 O), In at 2.29 Å (5 O)", "Bader_charge_e": 0.59}], "trapped_electrons": {"of_the_highest_filled_level": "In with 4 O has 24% (and gains 0.71 e), In with 5 O has 14% (and gains 0.33 e)", "closest_of_those_metals": "In–In at 2.76 Å, against 3.19 in the perfect film"}, "from_the_chosen_site_Å": 1.71, "film's_change": {"furthest_move": "O by 2.05 Å", "move_over_0.5_Å": "2 O", "bonds_broken": "2 In–O", "bonds_made": "1 In–O and 1 La–O"}, "atoms_within_3.5_Å_xyz": "H 0.00 0.00 0.00; O 0.87 -0.02 0.46; O -1.13 1.11 -0.82; In 0.87 2.14 0.05; In 0.59 -1.44 1.96; In -2.67 -0.23 0.04; O 0.52 -1.66 -2.06; In 2.42 -0.71 -1.08; O 1.67 1.30 -1.77; O -0.74 -2.57 0.77; In -0.12 0.78 -2.67; O -2.03 0.00 1.94; O -0.15 2.52 1.82; O 2.34 -2.38 0.19; In 0.61 -3.37 -0.60; O 0.37 0.02 3.46", "H's_wavenumbers_cm⁻¹": [3328, 1102, 785], "trapped_electrons'_Kohn–Sham_level_eV": {"r²SCAN": -0.5, "HSE06": -1.01, "DD-PBE0": -1.64, "HISS": -1.5, "HSE06, relaxed": -1.09}, "formation_energy_eV": {"r²SCAN": 0.69, "HSE06": 0.41, "DD-PBE0": 0.11, "HISS": 0.14, "HSE06, relaxed": 0.36}, "of_which_the_images'_correction_in_r²SCAN_eV": 0.04, "to_add_for_a_free_energy_eV": {"for its H, against 0.05 bar of H₂": {"100 °C": 0.44}}, "relaxed_at_+1,_in_r²SCAN_at_the_lower_cutoff": {"over_the_form_given_at_+1_eV": 0.38, "film's_furthest_atom_from_its_first_place_Å": 0.67}}], "level_(+1/−1)_from_the_conduction_edge_eV": {"r²SCAN": 0.6, "HSE06": 0.42, "DD-PBE0": 0.12, "HISS": 0.16, "HSE06, relaxed": 0.38}, "that_level_with_each_form_at_−1_eV": {"searched as H⁻ on metal": {"r²SCAN": 0.94, "HSE06": 0.85, "DD-PBE0": 0.55, "HISS": 0.6, "HSE06, relaxed": 0.81}, "searched as a hydroxyl beside two trapped electrons": {"r²SCAN": 0.6, "HSE06": 0.42, "DD-PBE0": 0.12, "HISS": 0.16, "HSE06, relaxed": 0.38}}, "that_level_with_the_lower_forms_one_hop_away_eV": {"r²SCAN": 0.68, "HSE06": 0.47, "DD-PBE0": 0.18, "HISS": 0.18, "HSE06, relaxed": 0.43}, "stable_charge_at_the_conduction_edge,_before_any_hop": {"r²SCAN": "+1", "HSE06": "+1", "DD-PBE0": "+1", "HISS": "+1", "HSE06, relaxed": "+1"}, "those_methods_agree_on_it": true, "repeats": [{"method": "Exact exchange with RPA correlation in our DFT code, on r²SCAN's orbitals, with a screening cutoff of 200 eV and at the same k-point and structures. The program warns of so coarse a mesh, but in one InGaZnO₄ cell a 2×2×2 one moved a level and two barriers by under 0.01 eV (about 1% of a barrier). The gap and the edge are G₀W₀'s, on r²SCAN, with a 2×2×2 mesh and a screening cutoff of 100 eV, and the images' correction is r²SCAN's.", "cell's_gap_eV": 2.85, "level_(+1/−1)_with_the_first_form_at_−1,_from_the_conduction_edge_eV": 0.48}], "notes": ["In the first form at −1, the film doesn't go back once the defect is undone, but in r²SCAN stays 0.27 eV over where it began."], "note_on_the_runs": "A run of rough relaxations has up to four, with the time of all and the steps of the longest.", "run_times": ["rough r²SCAN relaxations of a search, in our DFT code, 58 runs (150 to 151 atoms): 67 to 2,226 s each on 4 vCPUs (AMD EPYC, AMD EPYC 9755, Intel Xeon).", "relaxations with a learned potential, and not DFT, 2 runs (151 atoms): 7 to 8 s each on one shared H100.", "r²SCAN relaxation and single point, in our DFT code, 6 runs (150 to 151 atoms): 181 to 571 s each on 8 vCPUs (AMD EPYC, Intel Xeon).", "single points in HSE06, DD-PBE0, HISS, with the search for lower states, in our DFT code, 3 runs (150 to 151 atoms): 690 to 1,108 s each on 16 vCPUs (AMD EPYC, Intel Xeon).", "HSE06 relaxation and single point, in our DFT code, 3 runs (150 to 151 atoms): 405 to 430 s each on 16 vCPUs (AMD EPYC).", "r²SCAN force constants by finite differences, in our DFT code, 3 runs (151 atoms): 152 to 307 s each on 8 vCPUs (AMD EPYC).", "the molecule H₂ in each method, in our DFT code (2 atoms): 108 s on 8 vCPUs (AMD EPYC 9755).", "single points in HSE06, DD-PBE0, HISS, with the search for lower states, in our DFT code (151 atoms): 49 s on one H100.", "HSE06 relaxation and single point, in our DFT code (151 atoms): 23 s on one H100.", "single point with r²SCAN, then GW, in our DFT code (150 atoms): 38 s on one H100.", "single point with r²SCAN, then the RPA, in our DFT code, 2 runs (151 atoms): 85 to 90 s each on one H100.", "single points in r²SCAN, HSE06, DD-PBE0, HISS, with the search for lower states, in our DFT code (150 atoms): 2,549 s on 32 vCPUs (AMD EPYC).", "single points in HSE06, with the search for lower states, in our DFT code (150 atoms): 34 s on one H100."]}